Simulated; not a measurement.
{"formula": "La3CoIn3Sn2", "space_group": "P-62m", "property": "Bader charges", "method": {"name": "r²SCAN, with Bader's analysis of the density", "program": "our DFT code", "known_error": "In our tests on over 100 crystals, our DFT code's and VASP's mean charges of an element differed by 0.01 e in the median, and by about 0.3 e at most, in perchlorates, where our DFT code's match a calculation with all the electrons."}, "notes": ["A Bader charge is not an oxidation state: in a salt it's usually smaller, and in an alloy it also counts how the atoms share the space.", "Our own script averages the atoms' charges, and gives any maximum of the density on a bond between two like atoms of a non-metal or metalloid to those atoms.", "Electrons between the atoms, as in an electride, count as an atom's unless the density has a maximum there.", "The values leave out spin–orbit coupling.", "The remaining notes are on the crystal's structure and ground state.", "r²SCAN puts the magnetic metals Cr, Fe and Co too low in energy beside many of their compounds, so one that has been made can seem unstable, most of all where that element is among its competing phases.", "r²SCAN can give a metal moments that are too large, or that the real one lacks, and can choose the wrong order."], "structure": {"cell": {"a": 7.798, "c": 4.567}, "sites": [["La", "3f", 0.3851, 0, 0], ["Co", "1a", 0, 0, 0], ["In", "3g", 0.7711, 0, 0.5], ["Sn", "2d", "1/3", "2/3", 0.5]], "relaxed_in": "r²SCAN", "starting_structure": "a guess, made by putting other elements into a known structure and scaling its cell"}, "values": {"mean_charges_e": {"La": 1.34, "Co": -0.64, "In": -0.29, "Sn": -1.26}, "mean_basin_volumes_Å3": {"La": 24.6, "Co": 19.3, "In": 26.4, "Sn": 34.2}}, "ground_state": {"method": "r²SCAN", "program": "our DFT code", "energy_above_hull_meV_per_atom": 51, "magnetic_order": "antiferromagnetic"}, "run_times": {"this_property": ["Our DFT code, r²SCAN single point with Bader charges (18 atoms, 294 k-points, spin-polarised): 93 s on 16 vCPUs (AMD EPYC)."]}}